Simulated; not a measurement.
{"series": "The Y vacancy on Al3Y (D019)", "what_changes": "the face", "about": "These values are gathered from the members' own records, and the series may have further members that aren't given here. A pair of members is compared in the methods that have both. The methods disagree on it if two put it in opposite orders, each by more than any stated margin, and it's otherwise too close to tell if one is within that margin. Signs are counted likewise. A percentage is null where the mean size is within the margin. Agreement between methods doesn't show that they're right.", "quantities": [{"quantity": "its migration barrier in the easiest direction, in eV", "methods_and_checks": ["Plane-wave DFT, on the structures of each member's meta-GGA, which began from a learned potential's search. PBEsol and RPBE are single points. A migration barrier is the highest saddle of the lowest route found on which the defect advances without end, over the lowest form that has the same atoms, which needn't lie on that route. The faces are bare and relaxed, and are ideal cuts unless a note says otherwise. A plane's energy here is the mean of an ideal cut's two sides, so a single face of another plane can be lower. This method missed its lab check. The main method differed from 11 measured barriers of a metal's own adatom, on faces of Al, Cu, Ir, Rh and W, by 22% on average (9 too high), and gave no value for 1 more. Our limit for passing is 20%. Vacancies, formation energies and compounds' faces are unchecked."], "members": [{"member": "(10-10)", "note": "Its cell has 64 sites.", "r²SCAN": 2.46, "PBEsol": 2.27, "RPBE": 2.17}, {"member": "(10-11)", "note": "Its cell has 120 sites. In r²SCAN the Y vacancy on (10-11) rests at 0 K as 2 × Al vacancy, Al on Y's site and Al adatom, which is 0.48 eV lower, and its barrier counts from there. Its lowest form, or one on its route, disturbs atoms half a cell apart, and so feels its own image. A larger cell could change its energies by more than in our tests. From r²SCAN with 72 sites to r²SCAN with the 120 that are used, its barrier along [010] goes from 2.18 to 2.49 eV. That may come from the cell, or from a form or route that one search missed. In r²SCAN the Al adatom on (10-11) forms for under 0.15 eV, so in equilibrium this face wouldn't stay as it was cut.", "r²SCAN": 2.49, "PBEsol": 2.35, "RPBE": 2.25}], "agreement": {"margin": 0.05, "all methods": {"on_each_member's_sign": {"agree": 2, "disagree": 0}, "on_each_pair's_order": {"agree": 0, "disagree": 0, "too_close_to_tell": 1}}, "PBEsol against r²SCAN": {"on_each_member's_sign": {"agree": 2, "disagree": 0}, "on_each_pair's_order": {"agree": 0, "disagree": 0, "too_close_to_tell": 1}, "mean_difference": -0.165, "mean_absolute_difference_as_percent_of_the_mean_size": 6.7, "mean_absolute_difference_in_changes_between_members_as_percent_of_their_mean_size": null}, "RPBE against r²SCAN": {"on_each_member's_sign": {"agree": 2, "disagree": 0}, "on_each_pair's_order": {"agree": 0, "disagree": 0, "too_close_to_tell": 1}, "mean_difference": -0.265, "mean_absolute_difference_as_percent_of_the_mean_size": 10.7, "mean_absolute_difference_in_changes_between_members_as_percent_of_their_mean_size": null}}}, {"quantity": "its activation energy in the easiest direction, with its effective formation from the bulk at the exact composition, in eV", "methods_and_checks": ["Plane-wave DFT, on the structures of each member's meta-GGA, which began from a learned potential's search. PBEsol and RPBE are single points. A migration barrier is the highest saddle of the lowest route found on which the defect advances without end, over the lowest form that has the same atoms, which needn't lie on that route. The faces are bare and relaxed, and are ideal cuts unless a note says otherwise. A plane's energy here is the mean of an ideal cut's two sides, so a single face of another plane can be lower. This method missed its lab check. The main method differed from 11 measured barriers of a metal's own adatom, on faces of Al, Cu, Ir, Rh and W, by 22% on average (9 too high), and gave no value for 1 more. Our limit for passing is 20%. Vacancies, formation energies and compounds' faces are unchecked."], "members": [{"member": "(10-10)", "note": "Its cell has 64 sites.", "r²SCAN": 3.17, "PBEsol": 3.11, "RPBE": 2.86}, {"member": "(10-11)", "note": "Its cell has 120 sites. In r²SCAN the Y vacancy on (10-11) rests at 0 K as 2 × Al vacancy, Al on Y's site and Al adatom, which is 0.48 eV lower, and its barrier counts from there. Its lowest form, or one on its route, disturbs atoms half a cell apart, and so feels its own image. A larger cell could change its energies by more than in our tests. From r²SCAN with 72 sites to r²SCAN with the 120 that are used, its barrier along [010] goes from 2.18 to 2.49 eV. That may come from the cell, or from a form or route that one search missed. In r²SCAN the Al adatom on (10-11) forms for under 0.15 eV, so in equilibrium this face wouldn't stay as it was cut.", "r²SCAN": 2.83, "PBEsol": 2.89, "RPBE": 2.65}], "agreement": {"margin": 0.05, "all methods": {"on_each_member's_sign": {"agree": 2, "disagree": 0}, "on_each_pair's_order": {"agree": 1, "disagree": 0}}, "PBEsol against r²SCAN": {"on_each_member's_sign": {"agree": 2, "disagree": 0}, "on_each_pair's_order": {"agree": 1, "disagree": 0}, "mean_difference": 0.0, "mean_absolute_difference_as_percent_of_the_mean_size": 2.0, "mean_absolute_difference_in_changes_between_members_as_percent_of_their_mean_size": 35.3}, "RPBE against r²SCAN": {"on_each_member's_sign": {"agree": 2, "disagree": 0}, "on_each_pair's_order": {"agree": 1, "disagree": 0}, "mean_difference": -0.245, "mean_absolute_difference_as_percent_of_the_mean_size": 8.2, "mean_absolute_difference_in_changes_between_members_as_percent_of_their_mean_size": 38.2}}}]}